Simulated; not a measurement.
{"formula": "Mg3Pd4Al2", "space_group": "P-3m1", "property": "orbital make-up of the electronic states", "method": {"name": "r²SCAN, with Löwdin's projections of the states", "program": "our DFT code", "known_error": "In our tests on 61 crystals, our DFT code and VASP agreed within 0.05 eV on a centre and 1 point on a share nine times in ten, but another choice of orbitals often changes a share by 10 to 60% of itself, and typically moves a centre by 0.1 eV, or by 0.3 for an early metal's d and 0.7 for a metal's p."}, "notes": ["Our DFT code projects the states on free atoms' orbitals, made orthogonal by Löwdin's method, and our own script averages over energy, so counts and shares are approximate.", "A shell's centre is the mean energy of the middle 80% of its filled states, over all its element's atoms, and its marks are the means around their 10% and 90% points. Its count includes its share of the bonds, so a formally empty shell has one too.", "Energies are from the Fermi level, and states are counted down to −12 eV, or −17 for Al 3p. A shell may have gaps between its marks, so its centre is a mean and needn't be a level. Weight in a distant band can pull a mark far out, and the centre too.", "Densities of states are of both spins, and are converged to about 5%, except beside narrow peaks and in dips. Those at the Fermi level are averaged over about 0.1 eV, so beside a steep edge they take in its tail.", "The rest of the states lies in shells that aren't named, such as most elements' outer s, or in no orbital, as between the atoms. Most metals' empty p shells aren't projected on, so their neighbours' counts and shares take in part of that weight."], "structure": {"cell": {"a": 4.374, "c": 8.36}, "sites": [["Mg", "1a", 0, 0, 0], ["Mg", "2d", "1/3", "2/3", 0.426], ["Pd", "2c", 0, 0, 0.3218], ["Pd", "2d", "1/3", "2/3", 0.1079], ["Al", "2d", "1/3", "2/3", 0.7916]], "relaxed_in": "r²SCAN", "starting_structure": "a calculated one from the Alexandria database"}, "values": {"filled_shells": {"Pd 4d": {"electrons_per_atom": 9.5, "centre_eV": -3.6, "lower_mark_eV": -5.1, "upper_mark_eV": -2.2}, "Al 3p": {"electrons_per_atom": 2.7, "centre_eV": -3.39, "lower_mark_eV": -6.0, "upper_mark_eV": -0.4}}, "states_at_the_fermi_level_per_eV_per_atom": 0.35, "mean_states_per_eV_per_atom_in_ranges_from_the_fermi_level": {"−1.5 to 0 eV": 0.3, "−0.3 to 0 eV": 0.38, "0 to 0.3 eV": 0.33, "0 to 1.5 eV": 0.27}, "shares_at_the_fermi_level_percent": {"Al 3p": 38, "Pd 4d": 30, "the rest": 33}, "states_at_the_fermi_level_per_eV_per_atom_of_its_element": {"Pd 4d": 0.23, "Al 3p": 0.59}}, "ground_state": {"method": "r²SCAN", "program": "our DFT code", "energy_above_hull_meV_per_atom": 46, "magnetic_order": "none"}, "notes_on_the_results": {"notes": ["Within 1.5 eV of the Fermi level the density of states, per eV and atom and averaged over about 0.1 eV, is highest (0.45) at −0.35 eV. It stays above half of that from −0.58 to +1.38 eV. Within 1.5 eV of the Fermi level it is lowest (0.20) at −0.65 eV."]}, "run_times": {"this_property": ["Our DFT code, r²SCAN single point with density of states (9 atoms, 405 k-points, 2,312-point k-mesh for the density of states): 13 s on 16 vCPUs (AMD EPYC)."]}}